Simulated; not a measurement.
{"formula": "MgCd2ZnTe4", "space_group": "I-4", "property": "point defect", "of": {"defect": "Li on Zn's site"}, "method": {"name": "r²SCAN+rVV10 supercell at one k-point, searched from several starting structures in PBEsol, corrected for its size, and set against HSE06's band edges", "program": "VASP 6.6.1, with our DFT code for the band edges and the permittivity, and pydefect 0.10.1 for the correction", "known_error": "Twenty-four acceptors' levels were 0.26 eV from measured ones on average, and mostly too deep; formation energies were 0.5 eV off for Schottky and Frenkel pairs, nearly all in halides, and a like calculation of neutral oxygen vacancies was 0.8 eV off."}, "notes": ["Charges from +1 to −1 were calculated, in a supercell of 48 atoms whose images lie 11.9 Å apart. There, at one mean-value k-point, away from Γ, VASP relaxed eight defect structures with PBEsol, and then, with r²SCAN+rVV10, the best at each charge that the defect held. A relaxation stops, often at its first step in the second functional, once it is predicted to gain under 4 meV more in the first or 8 meV in the second, and that gain is counted. One that runs out of steps may have up to 50 meV left. The size correction (after Kumagai and Oba) uses a static permittivity of 9.5 to 9.6 by axis.", "Only the nearest neighbours are listed, so longer bonds may be left out.", "The remaining notes are on the crystal's structure and ground state.", "The gap in r²SCAN+rVV10 is typically 20 to 30% too narrow, by our tests.", "With spin–orbit coupling a gap in r²SCAN+rVV10 is usually too narrow, so it needn't be nearer the real one than the gap without."], "structure": {"cell": {"a": 6.387, "c": 12.766}, "sites": [["Mg", "2a", 0, 0, 0], ["Cd", "2b", 0, 0, 0.5], ["Cd", "2c", 0, 0.5, 0.25], ["Zn", "2d", 0, 0.5, 0.75], ["Te", "8g", 0.2345, 0.2593, 0.8711]], "relaxed_in": "r²SCAN+rVV10", "starting_structure": "a calculated one from the Open Quantum Materials Database"}, "values": {"host_band_gap_eV": 2.14, "stable_charges": [0, -1], "transition_levels": [{"charges": "0/-1", "above_valence_band_eV": 0.1, "below_conduction_band_eV": 2.04, "kind": "shallow acceptor"}], "formation_energy_with_fermi_level_at_valence_band_top_eV": {"+1": 1.36, "0": 1.1, "-1": 1.2}, "formation_energy_with_fermi_level_in_mid_gap_eV": 0.13, "growth_for_these_energies": {"favours_the_defect": "most", "chemical_potentials_from_elements_at_0_K_eV": {"Li": -1.72, "Zn": -0.98}, "in_equilibrium_with": ["the phases into which the crystal would decompose, in its place", "solid CdTe from the Materials Project", "solid MgTe from the Materials Project", "solid Li₂Te from the Materials Project", "solid MgTe₂ from the Materials Project"]}}, "ground_state": {"method": "r²SCAN+rVV10", "program": "our DFT code", "energy_above_hull_meV_per_atom": 8, "magnetic_order": "none"}, "notes_on_the_results": {"notes": ["Aligned by the mean electrostatic potential, HSE06's valence-band top lies 0.25 eV below r²SCAN+rVV10's, and its conduction-band bottom 0.16 eV above r²SCAN+rVV10's, whose gap is 1.74 eV with the supercell's settings. These values leave out spin–orbit coupling, which narrows the ground state's gap by 0.26 eV. Unless it is said below, a deep level stays put while those edges move, so its depth changes by that edge's shift.", "The level (0/−1) is shallow: no deeper state of its hole was found by a search that began in PBEsol, and a hydrogen-like model with a calculated band mass of 0.69 free-electron masses binds it by roughly 0.1 eV. No positive state was found to be stable in the gap (though the crossing (+1/−1) lies only 0.08 eV inside the valence band).", "At a charge of −1, it has 4 Te at 2.69 Å, where Zn had 4 Te at 2.64 Å.", "At a charge of +1 it or the atoms near it can rearrange, but the best such structure that was found misses being stable by 0.26 eV where it comes nearest: it has 4 Te at 2.57 to 2.81 Å, where Zn had 4 Te at 2.64 Å, and lies 0.7 Å off the site, and 2 Te atoms have moved 0.7 to 0.9 Å off their sites.", "These energies put the crystal 8 meV per atom above its competing phases of other formulas, which is within the functional's error, so it is taken as level with them, which narrows the chemical potentials' range or fixes them.", "With the Fermi level less than 0.94 eV below the conduction-band bottom its energy is below zero, so it would form until it had pushed the Fermi level back."]}, "run_times": {"this_property": ["Our DFT code, r²SCAN single point, 2 runs (8 atoms): 14 s (128 k-points) and 20 s (32 k-points) on 4 vCPUs.", "Our DFT code, r²SCAN single point with band energies (8 atoms, 32 k-points, bands at 49 k-points): 5 s on 16 vCPUs (AMD EPYC).", "Our DFT code, r²SCAN single point with band energies, 2 runs (8 atoms): 6 s (75 k-points, bands at 4 k-points) and 12 s (32 k-points, bands at 13 k-points) on 4 vCPUs.", "Our DFT code, HSE06 single point with band energies (8 atoms, 32 k-points, bands at 1 k-point): 43 s on 16 vCPUs (Intel Xeon).", "Our DFT code, r²SCAN DFPT Γ-point phonons, permittivity and Born charges with their ground state (8 atoms, 75 k-points, 7×7×7 k-mesh for the density and further k-points of its own for the field's response): 3.4 min on 4 vCPUs (Intel Xeon 6975P-C).", "pydefect, finite-size charge corrections, 7 runs: 2 s each on 4 vCPUs (Intel Xeon), summing to 14 s.", "Its runs, timed or not, include those on the perfect crystal, and any on an element, but not those behind its hull of competing phases."]}}